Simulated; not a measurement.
{"material": "amorphous Sn₇₄Si₂₆ oxide", "family": "amorphous oxide semiconductors", "design": {"base": "Sn", "second": "Si", "second_percent": 26, "third": null, "third_percent": 0, "fourth": null, "fourth_percent": 0}, "nominal_atomic_percent": {"O": 66.67, "Si": 8.67, "Sn": 24.67}, "method": "The learned potential PET-MAD-S 1.6 cooled 6 melts of about 102 atoms (starting temperature 3300 to 4100 K) at 73 to 90 K/ps, with its pressure corrected to DFT's, to 45% of their starting temperature, and then to 300 K in a few ps. r²SCAN+rVV10 then relaxed each glass's atoms and volume at 0 K. Springs kept the hot anions from pairing. So fast a quench leaves more disorder than a real glass has, and the composition may really crystallise or unmix. VASP then calculated the cells in r²SCAN+rVV10 at one k-point, without spin. A cell counts as relaxed if no force is over 0.15 eV/Å. A learned potential proposes how the ions follow a strain or a field, and directions in which it slides are pinned. That can leave one cell's modulus a fifth too high. The moduli are Voigt's averages, an upper bound. Neighbours are counted within 1.32 times the cation's usual distance to its three nearest anions, and their means are over the cations. The mean bond length averages each kind of bond's median. The formation energy is from the elements' crystals and molecules, whose runs had their own cutoff and k-meshes, with no correction. The electrons' responses are plain r²SCAN's. ε∞ is from our DFT code, by perturbation theory on a 3×3×3 mesh, with the cells as VASP had relaxed them. The ions' part of κ is VASP's, with Born charges from a finite field at one k-point. The spectrum is VASP's, of independent electrons on a 3×3×3 mesh, with the empty bands raised by HSE06's shift. Tauc's line is fitted where α is 30,000 to 200,000 per cm, and no gap is given where it ends well below the cells' lowest transitions. The index is at 633 nm, from our DFT code's ε∞, with that spectrum's dispersion.", "check_against_measurements": {"summary": "Against measurements on dense films and bulk glasses of oxides and oxynitrides, this method's mean error, and its root-mean-square error in a change, were: density 1% low and 5% (45 cases); Young's modulus 18% low and 21% (29 cases); index 1% high and 3% (34 cases); dielectric constant κ 3% low and 37% (76 cases); Tauc gap 13% low and 23% (31 cases, and 1 with no value). Over amorphous materials of all sorts, they were 1% high and 2% for 50 bond lengths, and 1% high and 13% for 53 coordination numbers. No formation energy or thermal conductivity was compared. Those cases had ε∞ from VASP's finite field at one k-point, so the index and κ with our DFT code's ε∞ haven't been compared with measurements.", "properties": {"density": {"bar": "met", "least_change_taken_as_resolved": "12%"}, "Young's modulus": {"bar": "missed, with an error in a change of 21% (23% among films), against a bar of 11% and 64% for predicting no change", "least_change_taken_as_resolved": "26%"}, "refractive index": {"bar": "missed, with an error in a change of 4.1% among films, against a bar of 3.5% and 19% for predicting no change", "least_change_taken_as_resolved": "7%"}, "dielectric constant κ": {"bar": "missed, with an error in a change of 37% (45% among films), against a bar of 15% and 90% for predicting no change", "least_change_taken_as_resolved": "57%"}, "mean bond length": {"bar": "missed, with an error in a change of 2.7% among films, against a bar of 2% and 22% for predicting no change", "least_change_taken_as_resolved": "4%"}, "mean coordination number": {"bar": "missed, with an error in a change of 13% (15% among films), against a bar of 10% and 69% for predicting no change", "least_change_taken_as_resolved": "17%"}}}, "density_g_per_cm3": {"mean": 5.419, "standard_error": 0.058, "cells": 6}, "youngs_modulus_gpa": {"mean": 101.85, "standard_error": 4.888, "cells": 6}, "refractive_index": {"mean": 1.957, "standard_error": 0.014, "cells": 4}, "static_dielectric_constant": {"mean": 12.006, "standard_error": 0.44, "cells": 4}, "tauc_gap_ev": {"mean": 2.836, "standard_error": 0.064, "cells": 4}, "mean_coordination": {"mean": 5.296, "standard_error": 0.025, "cells": 6}, "mean_bond_length_angstrom": {"mean": 1.978, "standard_error": 0.003, "cells": 6}, "formation_energy_ev_per_atom": {"mean": -2.001, "standard_error": 0.007, "cells": 6}, "reuss_lower_bound_on_youngs_modulus_gpa": 88.303, "neighbours": {"O": {"Si": {"number": 0.527, "median_distance_angstrom": 1.626}, "Sn": {"number": 2.121, "median_distance_angstrom": 2.066}}, "Si": {"O": {"number": 4.038, "median_distance_angstrom": 1.626}}, "Sn": {"O": {"number": 5.74, "median_distance_angstrom": 2.066}}}, "spectrum": {"note": "Near and below the gap it includes the defect states that so fast a quench leaves.", "photon_energy_ev": [1.8, 2.3, 2.8, 3.3, 3.8, 4.3, 4.8, 5.3, 5.8], "epsilon_2": [0.0, 0.0, 0.03, 0.151, 0.34, 0.642, 0.922, 1.209, 1.413]}, "notes_on_the_results": {"remarks": ["HSE06's highest filled and lowest empty levels at Γ, which may be a defect's, lie 2.69, 2.43, 2.51, 2.80 eV apart in the cells. It puts the six levels on each side of the gap 1.14 eV further apart, on average, than r²SCAN does.", "Tauc's line is fitted to the cells' mean r²SCAN spectrum of independent electrons, raised by that much, where α is 30,000 to 200,000 cm⁻¹. α first reaches 10,000 cm⁻¹ at 3.25 eV and 100,000 cm⁻¹ at 4.70 eV.", "The cells' own indices are 1.941, 1.996, 1.954, 1.936, and those cells' mean density is 5.457 g/cm³."]}, "run_times": ["r²SCAN response to a field in our DFT code, 4 runs (99 to 102 atoms): 27 to 31 s each on one H100."]}